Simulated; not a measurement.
{"formula": "LaRu2SnP", "space_group": "P4/nmm", "property": "optical response and colour of a metal", "method": {"name": "r²SCAN", "program": "dft", "known_error": "In our tests on 21 metals, its reflectance near 633 nm missed the measured one by 4 percentage points in the median, but by 19 to 28 in copper, TiN and AuAl₂, and in an earlier test by 38 in VN."}, "notes": ["The spectrum is that of independent particles, without local fields or spin–orbit coupling. The free electrons' damping isn't calculated, but taken as 0.1 eV. The transitions between bands are smeared by 0.1 eV, and their lifetimes, which would smooth peaks and dips, are left out.", "A reflectance is a flat surface's at normal incidence, and the colour is that of its mirror reflection in daylight. They and ε are means over polarisations. The film is free-standing and has that mean ε, and the sunlight is AM1.5G. The sphere is far smaller than the wavelength, and a value for a range is a mean over photon energy.", "r²SCAN misplaces the f levels of La, so the transitions from or to them are unreliable.", "The lowest plasmon is taken as the first energy at which ε₁ rises through zero with an ε₂ under 2, or under 5 if that zero is sharp. The strongest peak of energy loss can lie far higher. Over 8 eV ε₁ often grazes zero, so the plasmon can be many eV wide, and another zero could have counted. Its energy hasn't been tested against measurement."], "structure": {"origin_choice": 2, "cell": {"a": 4.253, "c": 10.386}, "sites": [["La", "2c", 0.25, 0.25, 0.2356], ["Ru", "2a", 0.75, 0.25, 0], ["Ru", "2c", 0.25, 0.25, 0.664], ["Sn", "2b", 0.75, 0.25, 0.5], ["P", "2c", 0.25, 0.25, 0.8889]], "relaxed_in": "r²SCAN", "starting_structure": "a calculated one from the Open Quantum Materials Database"}, "values": {"unscreened_plasma_energy_of_free_electrons_eV": 3.73, "least_unscreened_plasma_energy_over_polarisations_eV": 2.68, "polarisation_of_plasmon_and_onset": "across c", "lowest_plasmon_eV": 16.05, "interband_onset_eV": null, "reflectance_percent": {"450 nm": 46, "550 nm": 51, "633 nm": 56, "650 nm": 56}, "permittivity_at_633_nm": {"ε1": -1.1, "ε2": 21}, "interband_ε2": {"0.5 eV": 49, "0.75 eV": 23, "1 eV": 22, "1.25 eV": 27, "1.5 eV": 28, "2 eV": 20, "3 eV": 11, "5 eV": 9.6}, "plasmonic_quality_−ε1/ε2_at_633_nm": 0.05, "colour_CIELAB": {"L*": 77, "a*": 2, "b*": 5, "C*": 6}, "sunlight_absorbed_by_an_opaque_piece_percent": 45, "daylight_through_a_10_nm_film_percent": 26, "width_of_hyperbolic_range_eV": 0.0, "absorption_of_a_small_sphere_in_water_um2_per_um3": {"400 to 700 nm": 17, "700 to 1350 nm": 4.6}, "mean_interband_ε2_from_800_to_2500_nm": 27}, "ground_state": {"method": "r²SCAN", "program": "dft", "energy_above_hull_meV_per_atom": 56, "magnetic_order": "none"}, "notes_on_the_results": {"notes": ["The free electrons' plasma energy is 3.73 eV (4.2 across c and 2.7 along c). The plasmon is given for light polarised across c, where the crystal conducts best. That polarisation's ε₁ first rises through zero at 0.91 eV, but with an ε₂ of 12 that is too damped to count as a plasmon. The lowest zero that is sharp, or has little loss, is the plasmon at 16.05 eV.", "Up to 8 eV, the mean ε₂ of the transitions between bands has a local peak of 28 at 1.4 eV. For light polarised across c, the ε₂ of the transitions between bands is already over 1 at 0.3 eV, the lowest energy that is looked at, so no onset is given. A clear window, in which it stays under 1 just above the plasmon, is looked for only where the plasmon lies under 5 eV.", "At 633 nm, by axis, ε is 1.3 + 22i across c and −6.0 + 19i along c. Depending on the polarisation, it reflects 54% across c and 60% along c, a contrast of 5 points by the unrounded values.", "The absorption of a small sphere of it in water has no strong, clear peak between 0.5 and 5 eV, but rises to 43 μm² per μm³ by 5 eV. The sphere's plasmon needs ε₁ near −3.5 and a small ε₂.", "From 2.22 eV to 3.37 eV, ε₁ is negative for one polarisation and positive for another, and that is the widest of several such stretches. But to count as hyperbolic it has to be larger in size than ε₂ in both, and no such range is 0.05 eV wide. Within that stretch it comes nearest at 2.88 eV, where ε is 2.7 + 12i across c and −2.7 + 9.9i along c."]}, "run_times": {"this_property": ["r²SCAN single point with independent-particle optics (10 atoms, 294 k-points, 147-point k-mesh for the optics, 165 bands, k·p interpolation between the k-points): 69 s on 4 vCPUs (AMD EPYC)."]}}